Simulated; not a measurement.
{"formula": "KCuHfF7", "space_group": "Cmcm", "property": "relaxed structure and formation energy", "method": {"name": "r²SCAN", "program": "dft", "known_error": "On oxides and halides in our tests, it missed measured formation enthalpies by 0.07 eV per atom and volumes by 1% on average. Its competing phases and elements may have used any of our builds. Put on one zero, their energies agreed within 0.13 meV per atom in nine of ten, but about one magnetic run in fifty ended in another state."}, "notes": ["A learned potential took the relaxation's first steps, and DFT finished it. No distortion of lower symmetry was looked for, except any that an order of spins or orbitals brings, so the crystal may be unstable against one.", "The values with spin–orbit coupling rest on a further run, with no atom moved and the spins started along c. All the others leave it out.", "The hull is built from a list of measured and predicted phases of these elements, in the same method. Most of those were relaxed by a learned potential and then loosely by DFT, which in a few left the potential's cell as it was.", "In our tests the cohesive energies of 22 transition metals missed by 0.4 eV per atom on average, and a compound carries its elements' errors in proportion.", "A label such as F1 counts that element's sites, in the structure's order.", "The formation energy is relative to bcc K, fcc Cu, hcp Hf and F₂ molecules.", "Our list of phases has no other structure of this formula, so none was compared.", "r²SCAN can choose the wrong magnetic order, or give one to a crystal that really has none."], "caution": "Some of these results are doubtful; see the notes after them.", "structure": {"cell": {"a": 8.318, "b": 12.7, "c": 10.026}, "sites": [["K", "8g", 0.2381, 0.0993, 0.25], ["Cu", "8f", 0, 0.135, 0.5707], ["Hf", "8f", 0, 0.3661, 0.0688], ["F", "4a", 0, 0, 0], ["F", "4c", 0, 0.9201, 0.25], ["F", "8f", 0, 0.2057, 0.1107], ["F", "8f", 0, 0.2785, 0.6149], ["F", "8f", 0, 0.4748, 0.6134], ["F", "8g", 0.1396, 0.3643, 0.25], ["F", "16h", 0.2307, 0.3734, 0.0131]], "relaxed_in": "r²SCAN", "before_relaxation": {"source": "a measured one from the Crystallography Open Database", "space_group": "Cmcm", "cell": {"a": 8.289, "b": 12.774, "c": 10.1}, "sites": [["K", "8g", 0.2391, 0.1027, 0.25], ["Cu", "8f", 0, 0.1346, 0.5704], ["Hf", "8f", 0, 0.3662, 0.0695], ["F", "4a", 0, 0, 0], ["F", "4c", 0, 0.9191, 0.25], ["F", "8f", 0, 0.2073, 0.1118], ["F", "8f", 0, 0.278, 0.6117], ["F", "8f", 0, 0.4747, 0.6122], ["F", "8g", 0.1392, 0.3654, 0.25], ["F", "16h", 0.2321, 0.3729, 0.0161]]}}, "values": {"formation_energy_eV_per_atom": -3.25, "energy_above_hull_meV_per_atom": 3, "cohesive_energy_eV_per_atom": 4.98, "band_gap_eV": 1.58, "gap_is_direct": true, "least_direct_gap_eV": 1.58, "density_g_per_cm3": 5.19, "volume_Å3_per_atom": 13.24, "magnetic_order": "antiferromagnetic", "kind_of_order_is_decided_in_this_method": true, "net_moment_μB_per_formula_unit": 0.0, "formation_energy_with_spin_orbit_eV_per_atom": -3.248, "band_gap_with_spin_orbit_eV": 1.57, "dimensions_of_bonding": 3, "is_polar": false, "nearest_neighbours_Å": {"Cu–F": 1.86, "Hf–F": 2.0, "K–F": 2.67}, "neighbours": {"K": "13 F at 2.67 to 3.46 Å [2 more F at 3.73 Å]", "Cu": "6 F (4 at 1.86 to 2.03 and 2 at 2.32 Å) [CuF₆ octahedron, uneven bonds, angles 77 to 102°]", "Hf": "8 F at 2.00 to 2.29 Å [distorted HfF₈ triangular dodecahedron]", "F1": "2 Cu at 1.86 Å (180° apart)", "F2": "2 Cu at 1.93 Å (137° apart) and 2 K at 3.02 Å", "F3 and F4": "1 Cu at 1.88 to 2.03 Å, 1 Hf at 2.08 to 2.15 Å (Cu–F–Hf 105 to 107°) and 2 K at 2.78 to 3.00 Å", "F5": "2 Hf at 2.07 and 2.29 Å (115° apart) and 2 K at 2.74 Å", "F6": "2 Hf at 2.16 Å (115° apart) and 2 K at 3.15 and 3.46 Å", "F7": "1 Hf at 2.00 Å, 1 Cu at 2.32 Å (Hf–F–Cu 149°) and 1 K at 2.67 Å"}, "shortest_distances_of_other_pairs_Å": {"Cu–Hf": 3.25, "Cu–Cu": 3.6, "Hf–Hf": 3.63, "K–Cu": 3.8, "K–Hf": 3.89, "K–K": 3.96}, "lowest_mixture_of_other_formulas": [{"formula": "KHfF5", "space_group": "P-1", "share_of_atoms": 0.7, "formation_energy_eV_per_atom": -3.863, "structure_is_by_analogy": true}, {"formula": "CuF2", "space_group": "P2_1/c", "share_of_atoms": 0.3, "formation_energy_eV_per_atom": -1.833, "structure_is_from": "the Materials Project"}], "energy_above_that_mixture_meV_per_atom": 3}, "measured": ["Measured at an unlisted temperature: a = 8.289 Å, b = 12.774 Å and c = 10.100 Å (Kraus and Müller, Zeitschrift für anorganische und allgemeine Chemie 626, 1929, 2000; COD 1526760). The relaxed volume is 1.0% smaller. In the measured cell, the relaxed fractional coordinates put every atom within 0.05 Å of its measured place.", "Measured: volume 13.37 Å³/atom (diffraction)."], "notes_on_the_results": {"notes": ["Through its 6 F, Cu shares an edge with 1 Hf, and corners with 2 Cu (Cu–F–Cu 137 to 180°) and 2 Hf. Through its 8 F, Hf shares edges with 1 Cu and 2 Hf, and corners with 2 Cu. That count leaves out K.", "The relaxed crystal is itself among the listed phases, one from the Materials Project, and the Materials Project or the COD lists a sample in its space group.", "The band gap is direct, at a point near k = (0.6, 0.07, 0). The conduction bands are as low at Γ, to within 0.01 eV. Here k is in the reciprocal axes of the conventional cell.", "Without a U, the gap in r²SCAN of a compound with moments on an open d shell can be several times too narrow."]}, "run_times": {"relaxation_and_ground_state": ["The learned potential PET-MAD, first guess at the structure, which DFT may not use (40 atoms): 14 s on 4 vCPUs (Intel Xeon).", "r²SCAN single point, 18 runs (spin-polarised): from 13 s (40 atoms, 3×3×3 k-mesh, light settings) to 69 s (40 atoms, 96 k-points) on 16 vCPUs, summing to 8.8 min.", "r²SCAN single point (40 atoms, 3×3×3 k-mesh, light settings): 18 s on 4 vCPUs (AMD EPYC).", "r²SCAN relaxation, 2 runs (40 atoms, 3×3×3 k-mesh, spin-polarised): 29 s (7 steps) and 39 s (6 steps) on 16 vCPUs (AMD EPYC).", "r²SCAN single point with band energies, 3 runs (40 atoms, spin-polarised): from 25 s (16 k-points, bands at 11 k-points) to 1.9 min (96 k-points, bands at 46 k-points) on 16 vCPUs (AMD EPYC), summing to 3.7 min.", "r²SCAN+SOC single point with band energies (40 atoms, 16 k-points, bands at 11 k-points): 79 s on 16 vCPUs (AMD EPYC).", "Together these used 4.0 vCPU-hours."]}}